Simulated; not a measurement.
{"formula": "ZnSi64", "space_group": "P-43m", "property": "orbital make-up of the electronic states", "method": {"name": "r²SCAN, with Löwdin's projections of the states", "program": "our DFT code", "known_error": "In our tests on 61 crystals, our DFT code and VASP agreed within 0.05 eV on a centre and 1 point on a share nine times in ten, but another choice of orbitals often changes a share by 10 to 60% of itself, and typically moves a centre by 0.1 eV, or by 0.3 for an early metal's d and 0.7 for a metal's p."}, "notes": ["Our DFT code projects the states on free atoms' orbitals, made orthogonal by Löwdin's method, and our own script averages over energy, so counts and shares are approximate.", "A shell's centre is the mean energy of the middle 80% of its filled states, over all its element's atoms, and its marks are the means around their 10% and 90% points. Its count includes its share of the bonds, so a formally empty shell has one too.", "In our tests against measurement (in arXiv:1505.05245 and arXiv:2007.11150), r²SCAN put the d states of Zn and Cd 1.6 to 3.2 eV too high.", "Energies are from the valence-band top, and states are counted down to −17 eV. A shell may have gaps between its marks, so its centre is a mean and needn't be a level. Weight in a distant band can pull a mark far out, and the centre too.", "The shares of the highest filled and the lowest empty state are means over any states that are degenerate with them. Those within 0.3 eV can differ, since a flatter band nearby can outweigh that state."], "caution": "Some of these results are doubtful; see the notes after them.", "structure": {"cell": {"a": 10.915}, "sites": [["Zn", "1a", 0, 0, 0], ["Si", "4e", 0.1297, 0.1297, 0.1297], ["Si", "4e", 0.2545, 0.2545, 0.2545], ["Si", "4e", 0.625, 0.625, 0.625], ["Si", "4e", 0.75, 0.75, 0.75], ["Si", "6f", 0.2529, 0, 0], ["Si", "6g", 0.2501, 0.5, 0.5], ["Si", "12h", 0.2503, 0.5, 0], ["Si", "12i", 0.1255, 0.1255, 0.624], ["Si", "12i", 0.3762, 0.3762, 0.1247]], "relaxed_in": "r²SCAN", "starting_structure": "a calculated one from the Open Quantum Materials Database"}, "values": {"filled_shells": {"Zn 3d": {"electrons_per_atom": 9.9, "centre_eV": -8.53, "lower_mark_eV": -9.2, "upper_mark_eV": -7.4}, "Si 3p": {"electrons_per_atom": 2.8, "centre_eV": -4.42, "lower_mark_eV": -9.3, "upper_mark_eV": -2.0}}, "shares_within_0.3_eV_of_the_valence_band_top_percent": {"Si 3p": 47, "the rest": 53}, "shares_within_0.3_eV_of_the_conduction_band_bottom_percent": {"Si 3p": 55, "the rest": 45}, "shares_of_the_highest_filled_state_percent": {"Si 3p": 47, "the rest": 53}, "shares_of_the_lowest_empty_state_percent": {"Si 3p": 58, "the rest": 42}}, "ground_state": {"method": "r²SCAN", "program": "our DFT code", "energy_above_hull_meV_per_atom": 39, "magnetic_order": "none"}, "notes_on_the_results": {"notes": ["The rest of the states lies in shells that aren't named, such as most elements' outer s, or in no orbital, as between the atoms. At the valence-band top and conduction-band bottom it is so large that the named shells are a poor description. Most metals' empty p shells aren't projected on, so their neighbours' counts and shares take in part of that weight.", "The remaining notes are on the crystal's structure and ground state.", "In r²SCAN, a gap as narrow as this crystal's is often half the real one, or less."]}, "run_times": {"this_property": ["Our DFT code, r²SCAN single point with density of states (65 atoms, 4×4×4 k-mesh, 5×5×5 k-mesh for the density of states): 2.1 min on 16 vCPUs (AMD EPYC)."]}}